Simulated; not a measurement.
{"formula": "Pb2TiVO6", "space_group": "I4mm", "property": "relaxed structure and formation energy", "method": {"name": "r²SCAN+U (U = 1.4 eV on Ti and 1 eV on V)", "program": "dft", "known_error": "On oxides and halides with a U in our tests, it missed measured formation enthalpies by 0.03 eV per atom and volumes by 1% on average. Its competing phases and elements may have used any of our builds. Put on one zero, their energies agreed within 0.13 meV per atom in nine of ten, but about one magnetic run in fifty ended in another state."}, "notes": ["A learned potential took the relaxation's first steps, and DFT finished it. No distortion of lower symmetry was looked for, except any that an order of spins or orbitals brings, so the crystal may be unstable against one.", "The values with spin–orbit coupling rest on a further run, with no atom moved and the spins started along c. All the others leave it out. In our tests on four compounds of Pb, formation energies lay 0.12 eV per atom below measured enthalpies on average without the coupling, and 0.03 below with it.", "The hull is built from a list of measured and predicted phases of these elements, in the same method. Most of those were relaxed by a learned potential and then loosely by DFT, which in a few left the potential's cell as it was.", "The energies of the metals with a U, and of O₂, F₂ and Cl₂, each have a shift that is fitted to measured formation enthalpies.", "A label such as O1 counts that element's sites, in the structure's order.", "The formation energy is relative to fcc Pb, Ti's fitted energy, V's fitted energy and O₂'s fitted energy.", "Our list of phases has no other structure of this formula, so none was compared.", "Its gap is called direct or indirect in the zone of the magnetic cell, which is twice as large as the crystal's primitive cell and folds its bands.", "In our tests on six oxides and oxyhalides of Ti or V with one d electron, the gap in r²SCAN with a U was 0.1 to 0.7 eV too narrow in three, but about 0.8 too wide in the three whose measured gaps are only 0.1 to 0.2 eV.", "r²SCAN+U can choose the wrong magnetic order, or give one to a crystal that really has none.", "A U can give moments to a compound with one d electron that really has none, as it does the metal SrVO₃, and VO₂, whose ions really pair."], "caution": "Some of these results are doubtful; see the notes after them.", "structure": {"cell": {"a": 5.393, "c": 9.279}, "sites": [["Pb", "4b", 0, 0.5, 0], ["Ti", "2a", 0, 0, 0.2208], ["V", "2a", 0, 0, 0.7206], ["O", "2a", 0, 0, 0.4069], ["O", "2a", 0, 0, 0.8993], ["O", "8c", 0.2489, 0.2489, 0.6627]], "relaxed_in": "r²SCAN+U (U = 1.4 eV on Ti and 1 eV on V)", "before_relaxation": {"source": "a calculated one from the Alexandria database", "space_group": "I4mm", "cell": {"a": 5.431, "c": 9.664}, "sites": [["Pb", "4b", 0, 0.5, 0], ["Ti", "2a", 0, 0, 0.2163], ["V", "2a", 0, 0, 0.7177], ["O", "2a", 0, 0, 0.396], ["O", "2a", 0, 0, 0.8937], ["O", "8c", 0.2493, 0.2493, 0.6581]]}}, "values": {"formation_energy_eV_per_atom": -2.308, "energy_above_hull_meV_per_atom": 8, "band_gap_eV": 1.84, "gap_is_direct": true, "least_direct_gap_eV": 1.84, "density_g_per_cm3": 7.5, "volume_Å3_per_atom": 13.49, "magnetic_order": "antiferromagnetic", "kind_of_order_is_decided_in_this_method": true, "net_moment_μB_per_formula_unit": 0.0, "formation_energy_with_spin_orbit_eV_per_atom": -2.246, "band_gap_with_spin_orbit_eV": 1.81, "dimensions_of_bonding": 3, "is_polar": true, "nearest_neighbours_Å": {"V–O": 1.66, "Ti–O": 1.73, "Pb–O": 2.43}, "neighbours": {"Pb": "8 O (4 at 2.43, 2 at 2.83 and 2 at 2.85 Å)", "Ti": "5 O (1 at 1.73 and 4 at 1.99 Å) [TiO₅ square pyramid]", "V": "5 O (1 at 1.66 and 4 at 1.97 Å) [VO₅ square pyramid]", "O1": "1 Ti at 1.73 Å and 4 Pb at 2.83 Å", "O2": "1 V at 1.66 Å and 4 Pb at 2.85 Å", "O3": "1 V at 1.97 Å, 1 Ti at 1.99 Å (V–O–Ti 148°) and 2 Pb at 2.43 Å"}, "shortest_distances_of_other_pairs_Å": {"Pb–V": 3.39, "Pb–Ti": 3.39, "Pb–Pb": 3.81, "Ti–V": 3.81}, "lowest_mixture_of_other_formulas": [{"formula": "PbTiO3", "space_group": "P4mm", "share_of_atoms": 0.5, "formation_energy_eV_per_atom": -2.552, "structure_is_from": "the Materials Project"}, {"formula": "Pb4V2O9", "space_group": "Pnma", "share_of_atoms": 0.375, "formation_energy_eV_per_atom": -1.933, "structure_is_from": "the Materials Project"}, {"formula": "V2O3", "space_group": "C2/c", "share_of_atoms": 0.125, "formation_energy_eV_per_atom": -2.517, "structure_is_from": "the Materials Project"}], "energy_above_that_mixture_meV_per_atom": 8}, "notes_on_the_results": {"notes": ["Through its 8 O, Pb shares faces with 4 Pb, edges with 2 Ti and 2 V, and corners with 4 Pb, 2 Ti and 2 V. Through its 5 O, Ti shares edges with 4 Pb, and corners with 4 Pb and 4 V. Through its 5 O, V shares edges with 4 Pb, and corners with 4 Pb and 4 Ti.", "The strongest bonds, judged by their lengths, form layers, but the longer bonds between those, of which the shortest is Pb–O at 2.83 Å, add up to enough for the network to count as three-dimensional.", "Occupations of the d shells' natural orbitals, out of 1 for each spin, with U = 1.4 eV on Ti and 1 eV on V: Ti, 0.29, 0.26, 0.21 × 2, 0.15 in both spins; V, majority 0.98, 0.35, 0.26 × 3 and minority 0.30, 0.25, 0.21 × 2, 0.10.", "The electrons with a U may settle in several states, and this is the lowest that a search found in this cell."]}, "run_times": {"relaxation_and_ground_state": ["The learned potential PET-OMat, first guess at the structure, which DFT may not use (10 atoms): 6 s on 4 vCPUs (AMD EPYC).", "r²SCAN+U single point, 10 runs: from 5 s (10 atoms, 75 k-points, light settings) to 21 s (20 atoms, 32 k-points, spin-polarised, light settings) on 4 vCPUs, summing to 1.8 min.", "r²SCAN+U search for the lowest filling of the orbitals, 2 runs (spin-polarised, light settings): 5 s (10 atoms, 16 k-points) and 12 s (20 atoms, 8 k-points) on 4 vCPUs (AMD EPYC).", "r²SCAN+U relaxation (10 atoms, 75 k-points, spin-polarised, 9 steps): 19 s on 4 vCPUs (AMD EPYC).", "r²SCAN+U relaxation, 2 runs (spin-polarised): 6 s (10 atoms, 288 k-points, 2 steps) and 35 s (20 atoms, 144 k-points, 5 steps) on 16 vCPUs (AMD EPYC).", "r²SCAN+U single point with band energies, 2 runs (20 atoms, 144 k-points, spin-polarised): 16 s (bands at 4 k-points) and 35 s (bands at 55 k-points) on 16 vCPUs (AMD EPYC).", "r²SCAN+U single point with band energies (20 atoms, 32 k-points, bands at 10 k-points, spin-polarised): 21 s on 4 vCPUs (AMD EPYC).", "r²SCAN+U+SOC single point with band energies (20 atoms, 32 k-points, bands at 10 k-points): 16 s on 16 vCPUs (AMD EPYC).", "Together these used 40 vCPU-minutes."]}}